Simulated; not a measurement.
{"formula": "CuS", "space_group": "Cmcm", "property": "Seebeck coefficient against doping and temperature", "of": {"carriers": "holes"}, "method": {"name": "Boltzmann equation at a constant relaxation time, on r²SCAN's bands with spin–orbit coupling", "program": "The DFT code and BoltzTraP2 26.3.1", "known_error": "In our tests on six undoped semimetals at 300 K, it had the wrong sign in four, and missed the measured coefficients by 9 to 177 μV/K. In later tests with the DFT code on ScAs and WSi₂, whose bands overlap by over 1 eV, it had the right signs, and missed their small coefficients by up to 7 μV/K. Our only test on a doped crystal whose bands overlap by over 0.1 eV in r²SCAN was Cu₃SbSe₄, which is really a semiconductor, and there it missed measured coefficients by up to 340 μV/K. Our checks add no k-points between the lines that a note describes, so a value can occasionally be off by several times what they show, above all where many bands cross near an edge, as in a supercell."}, "notes": ["Each mass is that of one parabolic band with as many holes and the same conductivity or Seebeck coefficient. Those are of the holes alone, and count the undoped crystal's own among them.", "The values without an axis are for grains of all orientations side by side.", "While one sign of carrier conducts, the coefficient depends on how the relaxation time changes with energy, and not on its length. The second set of values has scattering in proportion to the density of states, which in doped crystals missed measurements by more, nearly always falling short, and sometimes had the wrong sign. Among undoped semimetals it had the measured sign in CoSi, NbP, NbAs, TaAs and ScAs, but on r²SCAN's bands not in Fe₂VAl.", "Doping only moves the Fermi level in the static crystal's bands, which is crude at 10²¹ per cm³. Phonon drag and polarons are left out, and whether the crystal can be so doped or so heated isn't calculated.", "The remaining notes are on the crystal's structure and ground state.", "A real form can lie above another if it is made at high pressure or temperature. DFT can also misrank two forms, as r²SCAN puts rutile above anatase, and hcp Co above bcc."], "caution": "Some of these results are doubtful; see the notes after them.", "structure": {"cell": {"a": 3.76, "b": 6.549, "c": 16.327}, "sites": [["Cu", "4c", 0, 0.1372, 0.25], ["Cu", "8f", 0, 0.1627, 0.6072], ["S", "4c", 0, 0.8055, 0.25], ["S", "8f", 0, 0.4967, 0.5644]], "relaxed_in": "r²SCAN", "starting_structure": "a measured one from the Crystallography Open Database"}, "values": {"net_doping_per_cm3": [1e+18, 1e+19, 1e+20, 1e+21], "seebeck_coefficient_microvolt_per_K": {"300 K": [8, 8, 8, 7], "600 K": [16, 16, 16, 14], "900 K": [24, 24, 24, 21]}, "seebeck_coefficient_with_scattering_by_density_of_states_microvolt_per_K": {"300 K": [2, 2, 2, 0], "600 K": [3, 3, 3, 0], "900 K": [5, 4, 4, 0]}, "seebeck_coefficient_by_axis_microvolt_per_K": {"a": {"300 K": [8, 8, 8, 7], "600 K": [16, 16, 16, 14], "900 K": [24, 24, 24, 21]}, "b": {"300 K": [8, 8, 8, 7], "600 K": [16, 16, 16, 14], "900 K": [23, 23, 23, 20]}, "c": {"300 K": [8, 8, 8, 8], "600 K": [16, 16, 16, 18], "900 K": [28, 28, 28, 31]}}, "conductivity_over_relaxation_time_1e18_per_ohm_m_s": {"300 K": [240, 240, 240, 250], "600 K": [230, 230, 240, 250], "900 K": [230, 230, 230, 250]}, "conductivity_over_relaxation_time_by_axis_1e18_per_ohm_m_s": {"a": {"300 K": [340, 340, 340, 360], "600 K": [340, 340, 340, 360], "900 K": [330, 330, 330, 350]}, "b": {"300 K": [330, 330, 340, 350], "600 K": [330, 330, 330, 350], "900 K": [330, 330, 330, 350]}, "c": {"300 K": [36, 36, 36, 38], "600 K": [36, 36, 36, 38], "900 K": [36, 36, 37, 39]}}, "undoped_seebeck_coefficient_microvolt_per_K": {"300 K": 8, "600 K": 16, "900 K": 24}, "undoped_seebeck_coefficient_with_scattering_by_density_of_states_microvolt_per_K": {"300 K": 2, "600 K": 3, "900 K": 5}, "undoped_seebeck_coefficient_by_axis_microvolt_per_K": {"a": {"300 K": 8, "600 K": 16, "900 K": 24}, "b": {"300 K": 8, "600 K": 16, "900 K": 23}, "c": {"300 K": 8, "600 K": 16, "900 K": 28}}, "undoped_conductivity_over_relaxation_time_1e18_per_ohm_m_s": {"300 K": 240, "600 K": 230, "900 K": 230}, "undoped_conductivity_over_relaxation_time_by_axis_1e18_per_ohm_m_s": {"a": {"300 K": 340, "600 K": 340, "900 K": 330}, "b": {"300 K": 330, "600 K": 330, "900 K": 330}, "c": {"300 K": 36, "600 K": 36, "900 K": 36}}, "undoped_carriers_of_each_sign_per_cm3": {"300 K": 7e+21, "600 K": 7e+21, "900 K": 7e+21}, "fermi_level_below_the_valence_band_top_eV": {"300 K": [1.01, 1.01, 1.02, 1.07], "600 K": [1.01, 1.01, 1.02, 1.07], "900 K": [1.01, 1.01, 1.01, 1.06]}, "conductivity_mass_in_electron_masses": {"300 K": [1.0, 1.0, 1.0, 1.1], "600 K": [1.0, 1.0, 1.0, 1.1], "900 K": [1.0, 1.0, 1.0, 1.1]}, "seebeck_mass_in_electron_masses": {"300 K": [1.1, 1.0, 1.0, 1.0], "600 K": [1.1, 1.1, 1.1, 1.0], "900 K": [1.1, 1.1, 1.1, 1.0]}, "highest_power_factor_over_relaxation_time_1e10_W_per_m_K2_s": {"300 K": 1.5, "600 K": 5.9, "900 K": 13}, "doping_at_that_power_factor_per_cm3": {"300 K": 1e+17, "600 K": 1e+17, "900 K": 1e+17}, "seebeck_coefficient_at_that_power_factor_microvolt_per_K": {"300 K": 8, "600 K": 16, "900 K": 24}, "overlap_of_these_bands_eV": 1.72}, "ground_state": {"method": "r²SCAN", "program": "dft", "energy_above_hull_meV_per_atom": 8, "magnetic_order": "none"}, "notes_on_the_results": {"notes": ["The undoped crystal's own electrons and holes change the coefficient by 10 μV/K or more up to 10²¹ per cm³ at 300 K, up to 10²¹ at 600 K and up to 10²¹ at 900 K, and the second set's often at heavier doping and lower temperature too. Those values hang on the overlap, and on giving electrons and holes the same relaxation time. r²SCAN can close a real gap. HSE06 gives these bands no gap.", "The bands have an overlap of 1.72 eV, against an overlap of 1.73 eV without spin–orbit coupling. A narrow gap or an overlap can change much with the method, and these results with it.", "The sums count the calculated bands' states within 1.2 eV of the band edges, with BoltzTraP2's limit on the Fermi function's argument (fd._FD_XMAX) set to 60. For the second set, our script finds the mean squared velocity at each energy in bins of 0.005 meV, on up to eight randomly shifted k-meshes.", "BoltzTraP2 interpolated the bands from 3,054 k-points that symmetry leaves distinct, and misses further points in and around the overlap by about 3 meV. The crystal's lattice planes lie up to 16.3 Å apart, so each k-point near a band edge was put on a line of 16 across the zone, at right angles to those planes. As a check, the sums were repeated with lines of half as many, and with a Fourier series that is smoother from one line to the next, and on a coarser mesh of the interpolated bands, each time with other random shifts. That changes the given tables of Seebeck coefficients and conductivities by 4% or less, with a coefficient's size taken as at least 86 μV/K and at most 500.", "If the real crystal has a gap, even HSE06 may leave it too narrow or closed, since the structure was relaxed without one, which can move the bonds that set it.", "The undoped values hang on the overlap, and the coefficient above all on the assumption that electrons and holes have the same relaxation time.", "The highest power factor is sought among the dopings of 10¹⁷ to 10²¹ per cm³ that give the coefficient the carriers' own sign, and leave the Fermi level within 0.5 eV of the overlap. At 300, 600 and 900 K it is still rising at one of those limits. At 300, 600 and 900 K its coefficient is under 100 μV/K in size, so the carriers' own conduction of heat would leave a poor thermoelectric.", "The remaining notes are on the crystal's structure and ground state.", "The crystal lies 8 meV per atom above another structure of this formula, one from our own calculations in space group R-3m."]}, "run_times": {"this_property": ["r²SCAN+SOC single point with band energies, 15 runs (12 atoms, 363 k-points): from 36 s (bands at 49 k-points) to 4.0 min (bands at 228 k-points) on 16 vCPUs, summing to 28 min.", "BoltzTraP2, band interpolation and Boltzmann transport, 2 runs (12 atoms, 16 bands, 3,054 irreducible k-points): 2.5 to 4.7 min each on 16 vCPUs.", "BoltzTraP2, band interpolation and Boltzmann transport, 2 runs (12 atoms, 16 bands): 2.1 min (2,198 irreducible k-points) and 2.4 min (3,054 irreducible k-points) on 4 vCPUs (AMD EPYC).", "Together these used 9.6 vCPU-hours."]}}